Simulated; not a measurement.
{"formula": "Hf6CrBi2", "space_group": "P-62m", "property": "electric field gradients and quadrupole couplings", "method": {"name": "r²SCAN", "program": "dft", "known_error": "In our tests on 74 crystals, none a known magnet or with a U, 83 quadrupole couplings lay typically 10% from the measured ones, but small ones can be far off, and in four salts with nearly degenerate d orbitals Fe's Mössbauer splittings were mostly 1.6 to 3 times too large."}, "notes": ["The gradients are for atoms at rest. Vzz is the tensor's principal value of largest size. A coupling is the size of eQVzz/h, for the isotope's tabulated quadrupole moment Q (Stone, IAEA, INDC(NDS)-0833, 2021, and for Bi arXiv:2503.19488). A site's number counts its element's sites in the structure's order. The gradients are calculated with harder PAW data than usual, which can change the gradients at elements other than Bi by about a tenth.", "Spin–orbit coupling is left out, which can move the gradients at and beside Hf and Bi. In our tests it moved some heavy elements' by next to nothing, and Bi's in Bi₂Se₃ by over half.", "The gradients are those of the magnetic state, whose order, uneven filling of the orbitals or slight distortion can give a site a gradient or an asymmetry that the structure's symmetry forbids. Where it makes a site's atoms differ, the largest is given. An NQR line leaves out the hyperfine field of that order, which would split it.", "The remaining notes are on the crystal's structure and ground state.", "r²SCAN puts the magnetic metals Cr, Fe and Co too low in energy beside many of their compounds, so one that has been made can seem unstable, most of all where that element is among its competing phases.", "r²SCAN can give a metal moments that are too large, or that the real one lacks, and can choose the wrong order."], "caution": "Some of these results are doubtful; see the notes after them.", "structure": {"cell": {"a": 7.784, "c": 3.763}, "sites": [["Hf", "3f", 0.3853, 0, 0], ["Hf", "3g", 0.7621, 0, 0.5], ["Cr", "1a", 0, 0, 0], ["Bi", "2d", "1/3", "2/3", 0.5]], "relaxed_in": "r²SCAN", "starting_structure": "a calculated one from the Open Quantum Materials Database"}, "values": {"sites": {"Hf1": {"Vzz_1e21_V_per_m2": -17.4, "asymmetry": 0.81, "isotope": "177Hf", "quadrupole_coupling_size_MHz": 1414, "highest_NQR_line_MHz": 282}, "Hf2": {"Vzz_1e21_V_per_m2": -7.19, "asymmetry": 0.59, "isotope": "177Hf", "quadrupole_coupling_size_MHz": 586, "highest_NQR_line_MHz": 121}, "Cr": {"Vzz_1e21_V_per_m2": 3.86, "asymmetry": 0.0, "isotope": "53Cr", "quadrupole_coupling_size_MHz": 14.0, "highest_NQR_line_MHz": 7.0}, "Bi": {"Vzz_1e21_V_per_m2": -0.82, "asymmetry": 0.0, "Vzz_axis": "along c", "isotope": "209Bi", "quadrupole_coupling_size_MHz": 8.38, "highest_NQR_line_MHz": 1.4}}}, "ground_state": {"method": "r²SCAN", "program": "dft", "energy_above_hull_meV_per_atom": 64, "magnetic_order": "ferromagnetic", "kind_of_order_is_decided_in_this_method": false}, "notes_on_the_results": {"notes": ["At Bi, a coarser mesh of k-points changes the gradient by 7%.", "By Löwdin's projections, Bi's p orbital along the axis of Vzz holds 1.22 electrons, and the two across it 1.24 each on average. These counts move charge from anions to cations, so they compare only between sites with like neighbours, and to about 0.03 electron. In our tests an imbalance of under 0.2 electron followed the gradient poorly.", "At Hf1, Hf2 and Cr, a coarser mesh of k-points may change the gradient by up to a quarter, or by 0.04 × 10²¹ V/m² where it is small.", "Where the asymmetry is near 1, Vzz's sign and axis say little.", "The remaining notes are on the crystal's structure and ground state.", "The magnetic order is undecided, since the lowest states are too close to rank with confidence."]}, "run_times": {"this_property": ["r²SCAN single point with electric field gradients, 2 runs (9 atoms, spin-polarised, 800 eV cutoff): 3.0 min (1,088 k-points) and 12 min (2,662 k-points) on 16 vCPUs.", "r²SCAN single point (9 atoms, 624 k-points, spin-polarised): 7.8 min on 4 vCPUs (Intel Xeon).", "Together these used 4.6 vCPU-hours."]}}